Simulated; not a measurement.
{"formula": "La2NiO3F2", "space_group": "Cccm", "property": "magnetic ordering temperature, exchange couplings and magnons", "method": {"name": "r²SCAN linear response, with a classical Monte Carlo", "program": "The DFT code and UppASD 6.0.2"}, "notes": ["These values belong to the calculated collinear order, which may well not be the real one, and another order would have others.", "The spins are turned slightly, with all the electrons free to relax, and the energy is mapped on E = −Σ J e·e over pairs of unit vectors, so a positive J favours parallel spins.", "The response leaves out the U with which the crystal was relaxed.", "The Curie–Weiss temperature is much rougher than an ordering temperature, and can have the wrong sign where couplings compete.", "A coupling's neighbours are the number of such pairs that an atom of its first site has, on average.", "With the same couplings, quantum spins S would have mean-field and Curie–Weiss temperatures (S + 1)/S times as large as these classical ones.", "The remaining notes are on the crystal's structure and ground state.", "In our tests on oxides of divalent Mn or Ni, the gap in r²SCAN with a U was mostly too narrow, by up to 1.8 eV.", "r²SCAN+U can choose the wrong magnetic order, or give one to a crystal that really has none."], "caution": "Some of these results are doubtful; see the notes after them.", "structure": {"cell": {"a": 5.802, "b": 12.98, "c": 5.65}, "sites": [["La", "8l", 0.2153, 0.8912, 0], ["Ni", "4e", 0.25, 0.25, 0], ["O", "4a", 0, 0, 0.25], ["O", "8h", 0, 0.2265, 0.25], ["F", "8l", 0.1381, 0.4094, 0]], "relaxed_in": "r²SCAN+U (U = 2.4 eV on Ni)", "starting_structure": "a calculated one from the Open Quantum Materials Database"}, "values": {"neel_temperature_K": 179, "mean_field_temperature_K": 368, "curie_weiss_temperature_K": -350, "model_keeps_the_order": true, "magnon_bandwidth_meV": null, "mean_spins_with_what_they_induce_μB": {"Ni": 1.88}, "chief_couplings": [{"pair": "Ni–Ni", "distance_Å": 4.05, "neighbours": 4, "spins": "opposed", "J_meV": -23.1}, {"pair": "Ni–Ni", "distance_Å": 5.65, "neighbours": 2, "spins": "parallel", "J_meV": -0.6}, {"pair": "Ni–Ni", "distance_Å": 7.11, "neighbours": 2, "spins": "parallel", "J_meV": -0.15}, {"pair": "Ni–Ni", "distance_Å": 7.11, "neighbours": 2, "spins": "parallel", "J_meV": 0.01}, {"pair": "Ni–Ni", "distance_Å": 8.1, "neighbours": 4, "spins": "parallel", "J_meV": 0.6}]}, "ground_state": {"method": "r²SCAN+U", "program": "dft", "energy_above_hull_meV_per_atom": 108, "magnetic_order": "antiferromagnetic"}, "notes_on_the_results": {"notes": ["In this calculation it is an insulator.", "All of one atom's couplings add up to: Ni +94.4 meV. In such a sum each counts as positive where it favours this order. The model fades them out between 7 and 14 Å, and each sum is of the faded ones, though the chief couplings are given whole. In the model, parallel spins lie 92 meV per spin above this order, with the structure held.", "Cooled in UppASD, the model ends in another collinear order, 0.31 meV per spin below this order. That gain is only 0.7% of the cooled state's energy. In that state the Ni–Ni pairs at 7.11 Å that are parallel in this order have a mean cosine of −1.00, and the Ni–Ni pairs at 9.15 Å that are opposed in this order have a mean cosine of +0.33. It differs only in how its layers are stacked, so it counts as the same. But the DFT code, with all the couplings that its k-mesh gives and none faded out, warned that the order is unstable. So it is doubtful that the order holds, though the model keeps it.", "In one direction its order has next to no stiffness, since its layers or chains are hardly coupled or since couplings cancel, and a lone layer or chain of such spins never quite orders. So the Monte Carlo's figure is only an estimate: the temperature at which the order spreads across the finite sample that was simulated, or across one of its layers. Whether and where the real crystal orders would depend on its anisotropy and on quantum fluctuations, which are left out.", "Since this order isn't stable in the model, it has no magnons.", "The response is on a k-mesh of 90 points, with a smearing of 0.05 eV.", "For Cr, Mn, Fe and Ni, r²SCAN's couplings are usually too strong (judging by Alaei et al., arXiv:2504.15764). Classical spins order too low, which partly hides that in the temperature."]}, "run_times": {"this_property": ["r²SCAN single point (16 atoms, 96 k-points, spin-polarised, light settings): 8 s on 16 vCPUs (AMD EPYC).", "r²SCAN single point with exchange couplings (16 atoms, 90 k-points, spin-polarised): 4.3 min on 16 vCPUs (Intel Xeon).", "UppASD, classical Heisenberg Monte Carlo temperature scan with the model's ground state (2 spins and 110 couplings per cell, supercells of some thousands of spins): 3.1 min on 2 vCPUs (AMD EPYC).", "Together these used 77 vCPU-minutes."]}}